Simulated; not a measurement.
{"formula": "NaLa2AlS5", "space_group": "Cmc2_1", "property": "Bader charges", "method": {"name": "r²SCAN, with Bader's analysis of the density", "program": "our DFT code", "known_error": "In our tests on over 100 crystals, our DFT code's and VASP's mean charges of an element differed by 0.01 e in the median, and by about 0.3 e at most, in perchlorates, where our DFT code's match a calculation with all the electrons."}, "notes": ["Sites are numbered by element in the order of the structure's list, and are given only where an element's atoms differ by 0.05 e or more.", "A Bader charge is not an oxidation state: in a salt it's usually smaller, and in an alloy it also counts how the atoms share the space.", "Our own script averages the atoms' charges, and gives any maximum of the density on a bond between two like atoms of a non-metal or metalloid to those atoms.", "The remaining notes are on the crystal's structure and ground state.", "The gap in r²SCAN is typically 20 to 30% too narrow, by our tests."], "structure": {"cell": {"a": 3.963, "b": 17.159, "c": 11.957}, "sites": [["Na", "4a", 0, 0.1993, 0], ["La", "4a", 0, 0.1202, 0.3386], ["La", "4a", 0, 0.1369, 0.7009], ["Al", "4a", 0, 0.4468, 0.5896], ["S", "4a", 0, 0.0314, -0.0051], ["S", "4a", 0, 0.292, 0.3358], ["S", "4a", 0, 0.3262, 0.6649], ["S", "4a", 0, 0.3562, 0.0148], ["S", "4a", 0, 0.4915, 0.2548]], "relaxed_in": "r²SCAN", "starting_structure": "a calculated one from the Alexandria database"}, "values": {"mean_charges_e": {"Na": 0.85, "La": 1.94, "Al": 2.33, "S": -1.41}, "charges_of_unlike_sites_e": {"S1": -1.55, "S2": -1.29, "S3": -1.47, "S4": -1.33, "S5": -1.43}, "mean_basin_volumes_Å3": {"Na": 8.4, "La": 20.9, "Al": 5.3, "S": 29.6}}, "ground_state": {"method": "r²SCAN", "program": "our DFT code", "energy_above_hull_meV_per_atom": 32, "magnetic_order": "none"}, "run_times": {"this_property": ["Our DFT code, r²SCAN single point with Bader charges (18 atoms, 120 k-points): 70 s on 4 vCPUs (Intel Xeon)."]}}